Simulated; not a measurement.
{"step": "(Cp)* → cyclo[CCHCHCHCH]* + H*", "covered_by": "N*, 4 in the cell, or 3.9 a nm²", "abbreviations": {"Cp": "cyclopentadienyl, C5H5"}, "face": "Ir(111)", "about": "Part of a network of reactions for the thermal atomic layer deposition of Ir on itself. The slab was cut from the crystal at rev-vdW-DF2's lattice (a = 3.859 Å), and is 11.1 Å thick, with its lowest 67% of atoms held. In rev-vdW-DF2's tests of this slab with Cl, CO and an adatom, a finer k-mesh than the energies' moved an energy of adsorption by up to 0.02 eV (1.0%), a wider cell (where the site was the same) by 0.05 eV (2.3%), and more held layers by 0.06 eV (2.9%), where the percentages are of those energies' mean size.", "method": "Plane-wave PAW DFT in our DFT code. rev-vdW-DF2 made the structures and vibrations, from starts that learned potentials proposed, and r²SCAN+rVV10, optB88-vdW and RPBE are single points on those structures. optB88-vdW is close kin to rev-vdW-DF2, so their agreement shows little. RPBE has no dispersion, so it binds large fragments too weakly, to the slab and to each other. A star marks what is adsorbed. Energies are electronic, with no zero-point energy unless they say so. PET-MAD ran with D3 dispersion. The slab is Ir96, with its lowest 64 atoms held, in a cell of 1.03 nm² by 27.5 Å, with a dipole correction. Its k-mesh is 2×2 shifted for structures and 3×3 shifted for energies, which are extrapolated from a Gaussian smearing of 0.2 eV. Each energy had a search for lower electronic states. rev-vdW-DF2's also tested for a magnet, and the other methods have spin only where it found one. In a bond or a structure the slab's atoms are marked (s) and the layer's (l), and z is from the slab's highest atom under the layer alone. Atoms count as bonded within 1.22 times the sum of their covalent radii plus 0.1 Å, and hollows of different stacking aren't told apart. Wavenumbers are with the slab held still, so by the reduced mass the stretch of a bond to one of its atoms is too low, by up to about half where that atom is much the lighter. The layer is held still too, so the stretch of a heavy atom's bond to one of its light atoms can be several times too low. The layer's copies are spectators, and whatever the equation names is added to them. Every structure has that same count, which stay whole on the slab but are arranged anew, and its energy is taken against the layer alone, as its own search arranged it, which needn't be the lowest way. What is added can squeeze the spectators into the rest of a small cell, which can cost more than on a wide face at this coverage. Only a metal atom that is added, bare or in a complex, may bond to spectators, and not if one of its ligands is their like. Any other bond to one counts as another species, and so as another step. Whether such a layer would form, or last at a process's temperature, isn't tested here. Each reactant and product is at its lowest found, in a cell of its own with the whole layer.", "the_layer_alone_in_rev-vdW-DF2": {"copies_by_their_bonds": {"N to 3 Ir": 4}}, "search": "The learned potential PET-MAD began 18 scans and 40 guesses with the bonds half made, tried tops in 64 further arrangements of the spectators, and refined the lowest. DFT tried 3 of its lowest paths, and a lower one may exist. Moves between sites, of the spectators too, are taken to be faster than the step.", "known_errors": ["Against 15 barriers of small molecules on Ru, Rh, Ir and NiAl, derived from measurements (three are those of functionals that match molecular beams, one of them RPBE), the mean absolute error was 0.41 eV (46% of the mean size) in rev-vdW-DF2, 0.50 (55%) in r²SCAN+rVV10, 0.35 (39%) in optB88-vdW and 0.16 (18%) in RPBE. On average rev-vdW-DF2 put the 7 from the gas 0.56 eV (77%) too low, the 5 splittings on the surface 0.29 eV (31%) too low and the 3 recombinations 0.28 eV (22%) too high. In rev-vdW-DF2, 29 differences between them of over 0.2 eV (0.87 on average) were 58% off, and 86% had the right sign. So rev-vdW-DF2 missed our pass mark (0.2 eV and 25%, with differences under 50% off and 85% right in sign). RPBE met it. Trends between faces are barely tested. No measured case had a halogen, a precursor or a large ligand, or was on Mo or a silicide.", "That check is of clean faces. Among spectators only two values were checked, water's binding among O on Ru and CO's barrier to burning among O on Rh (with 0.44 of a layer, against the measured 0.5), and the mean absolute error was 0.18 eV (20% of the mean size) in rev-vdW-DF2, 0.33 (37%) in r²SCAN+rVV10, 0.18 (21%) in optB88-vdW and 0.27 (30%) in RPBE. These are too few for a pass.", "A lower arrangement may exist. A fragment that is no step's reactant has seldom had such a start.", "Of 161 random states and tops on covered faces, a search twice as long from another seed found one lower by over 0.1 eV for 29 (18%), by 1.12 eV at most, and only a higher one for 25. It found one for 1 of the 2 that had none.", "In 14 random cases with no spin in the narrower cells, VASP's r²SCAN+rVV10 gave the saddles' heights over their two ends within 0.008 eV of this program's on average (1.0% of their mean size), and 0.04 eV at worst."], "outcome": "The top is a saddle that was converged on DFT's forces, with a negative curvature along its mode. DFT relaxations from its two sides gave the structures before and after it. Those could stop at 0.05 eV/Å, so either may be a shelf and no true minimum.", "top_above_the_reactants_eV": {"covered": {"rev-vdW-DF2": 1.19, "r²SCAN+rVV10": 1.2, "optB88-vdW": 1.19, "RPBE": 1.06, "range": "0.14 eV, 12% of their mean size (0.01 eV without RPBE)"}, "clean": {"rev-vdW-DF2": 1.15, "r²SCAN+rVV10": 1.15, "optB88-vdW": 1.21, "RPBE": 1.21}}, "top_above_the_products_eV": {"covered": {"rev-vdW-DF2": 0.56, "r²SCAN+rVV10": 0.61, "optB88-vdW": 0.58, "RPBE": 0.55, "range": "0.06 eV, 10% of their mean size (0.05 eV without RPBE)"}, "clean": {"rev-vdW-DF2": 0.55, "r²SCAN+rVV10": 0.6, "optB88-vdW": 0.55, "RPBE": 0.53}}, "reaction_energy_eV": {"covered": {"rev-vdW-DF2": 0.64, "r²SCAN+rVV10": 0.6, "optB88-vdW": 0.61, "RPBE": 0.51, "range": "0.13 eV, 22% of their mean size (0.04 eV without RPBE)", "signs": "agree"}, "clean": {"rev-vdW-DF2": 0.6, "r²SCAN+rVV10": 0.56, "optB88-vdW": 0.66, "RPBE": 0.68}}, "rise_of_the_top_from_the_clean_face_eV": {"rev-vdW-DF2": 0.47, "r²SCAN+rVV10": 0.5, "optB88-vdW": 0.39, "RPBE": 0.39, "range": "0.11 eV, 25% of their mean size (0.11 eV without RPBE)", "signs": "agree"}, "rates": {"about": "By transition-state theory, at kT/h over the highest in free energy of the top and the two sides, with no tunnelling, diffusion or count of equivalent paths. Where two fragments meet, a constant is per site, and is to be multiplied by both coverages. The adsorbate's atoms vibrate harmonically on a rigid slab, with imaginary modes and those under 50 cm⁻¹ raised to that, which understates the entropy of what is loosely bound. They leave out the layer's own vibrations and the entropy of its arrangements.", "°C": [200, 300, 400], "forward": {"rev-vdW-DF2_zero_point_change_to_the_top_eV": -0.18, "rev-vdW-DF2_prefactor_over_the_top_at_300_°C_per_s": "3.8e+13", "log10_rate_constant_per_s": {"rev-vdW-DF2": [2.6, 4.6, 6.1], "r²SCAN+rVV10": [2.5, 4.6, 6.0], "optB88-vdW": [2.7, 4.7, 6.1], "RPBE": [4.0, 5.8, 7.1], "range": [1.5, 1.2, 1.1], "range_without_RPBE": [0.2, 0.1, 0.1]}}, "backward": {"rev-vdW-DF2_zero_point_change_to_the_top_eV": -0.04, "rev-vdW-DF2_prefactor_over_the_top_at_300_°C_per_s": "8.3e+12", "log10_rate_constant_per_s": {"rev-vdW-DF2": [7.4, 8.4, 9.1], "r²SCAN+rVV10": [6.8, 7.9, 8.7], "optB88-vdW": [7.1, 8.2, 8.9], "RPBE": [7.4, 8.4, 9.1], "range": [0.6, 0.5, 0.4], "range_without_RPBE": [0.6, 0.5, 0.4]}}}, "in_rev-vdW-DF2": {"apart": {"(Cp)*": "C to 1 Ir (×5)", "cyclo[CCHCHCHCH]*": "C to 3 Ir; C to 1 Ir (×2)", "H*": "H to 1 Ir"}, "along_the_path": {"before": {"eV_against_the_top_on_the_structures_mesh": -1.19, "parting_C5–H6_Å": 1.1, "bonded": "C to 1 Ir (×5)"}, "top": {"eV_against_the_top_on_the_structures_mesh": 0.0, "parting_C5–H6_Å": 1.53, "bonded": "C to 1 Ir (×2); C to 3 Ir; H to 1 Ir"}, "after": {"eV_against_the_top_on_the_structures_mesh": -0.22, "parting_C5–H6_Å": 2.34, "bonded": "C to 1 Ir (×2); C to 3 Ir; H to 1 Ir"}}, "at_the_top": {"bonds_to_the_slab_Å": {"C3–Ir(s)": [2.2], "C5–Ir(s)": [2.05, 2.44, 2.47], "H6–Ir(s)": [1.66], "C7–Ir(s)": [2.23]}, "own_bonds_Å": {"C1–C3": 1.46, "C3–C5": 1.46, "C5–C7": 1.46, "C1–C9": 1.37, "C7–C9": 1.46}, "bader_charge_e": -0.07, "bader_charges_e": {"C1": -0.03, "C3": -0.1, "C5": -0.18, "C7": -0.1, "C9": -0.01}, "work_function_eV": {"the_layer_alone": 5.93, "with_it": 5.1}, "wavenumbers_cm-1": "791i 99 146 201 237 249 376 496 578 592 746 786 794 798 827 904 989 1000 1037 1085 1137 1257 1268 1335 1480 1919 3072 3080 3119 3138", "to_the_nearest_spectators_Å": ["H4–N(l) 2.47", "C9–N(l) 3.10", "H6–N(l) 3.11"], "structure_Å": "C1 0.00 0.00 2.93; H2 0.64 0.74 3.41; C3 0.51 -1.11 2.13; H4 1.45 -1.61 2.39; C5 -0.67 -1.86 1.69; H6 -0.66 -3.39 1.76; C7 -1.85 -1.17 2.18; H8 -2.77 -1.70 2.43; C9 -1.37 -0.04 2.96; H10 -2.02 0.68 3.46; Ir(s) 0.70 -0.75 -0.03; Ir(s) -0.63 -3.19 0.12; Ir(s) -2.07 -0.82 -0.02; N(l) 3.41 -2.37 1.09; N(l) -1.94 2.39 1.13; N(l) -3.40 -4.72 1.10"}}, "run_times": ["a search for a fragment's layers with the learned potential PET-MAD (116 atoms): 1,474 s on 16 vCPUs (AMD EPYC).", "anneals by molecular dynamics, and relaxations with a learned potential, and not DFT (100 atoms): 90 s on one shared H100.", "relaxations with a learned potential, and not DFT (100 atoms): 1 s on one shared H100.", "rev-vdW-DF2 relaxation of a slab in our DFT code, 4 runs (100 atoms): 60 to 94 s each on 16 vCPUs (AMD EPYC).", "rev-vdW-DF2 single point on a slab in our DFT code, with a search for lower electronic states, 3 runs (100 to 110 atoms): 98 to 831 s each on 16 vCPUs (AMD EPYC, Intel Xeon).", "a search for a fragment's poses with the learned potential PET-MAD (106 atoms): 569 s on 16 vCPUs (AMD EPYC).", "a search for a step's saddles with the learned potential PET-MAD, 2 runs (106 to 110 atoms): 1,290 to 1,482 s each on 16 vCPUs (AMD EPYC).", "a search for a fragment's poses among spectators with the learned potential PET-MAD (110 atoms): 331 s on 16 vCPUs (AMD EPYC).", "rev-vdW-DF2 search for a saddle and its ends in our DFT code, with the learned potential PET-MAD choosing the steps (110 atoms): 1,272 s on 16 vCPUs (AMD EPYC).", "r²SCAN+rVV10 single point on a slab in our DFT code, with a search for lower electronic states, 2 runs (100 to 110 atoms): 194 to 368 s each on 16 vCPUs (AMD EPYC).", "optB88-vdW single point on a slab in our DFT code, with a search for lower electronic states, 2 runs (100 to 110 atoms): 56 to 121 s each on 16 vCPUs (AMD EPYC).", "RPBE single point on a slab in our DFT code, with a search for lower electronic states, 2 runs (100 to 110 atoms): 61 to 75 s each on 16 vCPUs (AMD EPYC).", "rev-vdW-DF2 force constants of an adsorbate by finite differences in our DFT code, 2 runs (110 atoms): 741 to 760 s each on 16 vCPUs (AMD EPYC)."]}